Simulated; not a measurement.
{"formula": "SrRhIrB2", "space_group": "I-4m2", "property": "plasma frequency and Fermi velocity", "method": {"name": "r²SCAN", "program": "The DFT code and BoltzTraP2 26.3.1", "known_error": "In our tests on 28 metals, its plasma frequencies missed the measured ones by 13% in the median and were mostly too high, most of all in the magnets Fe and FeSn, at 1.7 and 2.6 times the measured."}, "notes": ["BoltzTraP2 interpolated the bands from 556 irreducible k-points. The sums over the Fermi surface are at 300 K, without spin–orbit coupling. The plasma frequency is Drude's, unscreened. All electrons are taken to have one mean free path λ, which isn't calculated. Correlations that make electrons heavier are left out."], "structure": {"cell": {"a": 3.905, "c": 10.606}, "sites": [["Sr", "2a", 0, 0, 0], ["Rh", "2c", 0, 0.5, 0.25], ["Ir", "2d", 0, 0.5, 0.75], ["B", "4e", 0, 0, 0.325]], "relaxed_in": "r²SCAN", "starting_structure": "a calculated one from the Alexandria database"}, "values": {"plasma_frequency_eV": 1.88, "rms_fermi_velocity_1e5_m_per_s": 4.96, "resistivity_times_mean_free_path_1e-16_ohm_m2": 73.5, "lowest_plasma_frequency_eV": 1.52, "highest_plasma_frequency_eV": 2.04, "resistivity_times_mean_free_path_along_best_axis_1e-16_ohm_m2": 64.7, "resistivity_times_mean_free_path_along_worst_axis_1e-16_ohm_m2": 101}, "ground_state": {"method": "r²SCAN", "program": "dft", "energy_above_hull_meV_per_atom": 51, "magnetic_order": "none"}, "notes_on_the_results": {"notes": ["The plasma frequency is 2.04 eV in the ab plane and 1.52 along c, with a root mean square of 1.88. On their own k-mesh, these sums have 0.089 states per eV and atom at the Fermi level.", "The resistivity times λ is 64.7 × 10⁻¹⁶ Ω m² in the ab plane and 101 along c, with a harmonic mean of 73.5."]}, "run_times": {"this_property": ["r²SCAN single point with band energies, 4 runs (5 atoms, 576 k-points): from 12 s (bands at 89 k-points) to 26 s (bands at 320 k-points) on 4 vCPUs (AMD EPYC), summing to 69 s.", "r²SCAN single point with band energies (5 atoms, 576 k-points, bands at 556 k-points): 8 s on 16 vCPUs (AMD EPYC).", "BoltzTraP2, band interpolation and Boltzmann transport, 3 runs (5 atoms, 3 bands): from 5 s (89 irreducible k-points) to 5 s (556 irreducible k-points) on 4 vCPUs (Intel Xeon), summing to 15 s.", "Together these used 7.7 vCPU-minutes."]}}